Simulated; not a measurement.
{"formula": "NaGaTe2", "space_group": "I4/mcm", "property": "electric field gradients and quadrupole couplings", "method": {"name": "r²SCAN+rVV10", "program": "dft", "known_error": "In our tests on 74 crystals, 83 quadrupole couplings of various elements lay typically 10% from the measured ones, and within 25% four times in five, though small ones can be far off."}, "notes": ["The gradients are for atoms at rest. Vzz is the tensor's principal value of largest size. A coupling is the size of eQVzz/h, for the isotope's tabulated quadrupole moment Q (Stone, IAEA, INDC(NDS)-0833, 2021).", "Spin–orbit coupling is left out, which can move the gradients at and beside Te. In our tests it moved some heavy elements' by next to nothing, and Bi's in Bi₂Se₃ by over half."], "caution": "The crystal's structure or ground state is in some doubt; see the notes after the results.", "values": {"sites": {"Na": {"Vzz_1e21_V_per_m2": 0.28, "asymmetry": 0.0, "isotope": "23Na", "quadrupole_coupling_size_MHz": 0.714, "highest_NQR_line_MHz": 0.357}, "Ga": {"Vzz_1e21_V_per_m2": -0.83, "asymmetry": 0.0, "Vzz_axis": "along c", "isotope": "69Ga", "quadrupole_coupling_size_MHz": 3.44, "highest_NQR_line_MHz": 1.72}, "Te": {"Vzz_1e21_V_per_m2": -35.0, "asymmetry": 0.48}}}, "structure": {"cell": {"a": 8.159, "c": 6.807}, "sites": [["Na", "4a", 0, 0, 0.25], ["Ga", "4b", 0, 0.5, 0.25], ["Te", "8h", 0.1755, 0.6755, 0]], "relaxed_in": "r²SCAN+rVV10", "starting_structure": "a calculated one from the Materials Project"}, "ground_state": {"method": "r²SCAN+rVV10", "program": "dft", "energy_above_hull_meV_per_atom": 0, "magnetic_order": "none"}, "notes_on_the_results": {"notes": ["By Löwdin's projections, Ga's p orbital along the axis of Vzz holds 0.60 electrons, and the two across it 0.64 each on average. These counts move charge from anions to cations, so they compare only between sites with like neighbours, and to about 0.03 electron. In our tests an imbalance of under 0.2 electron followed the gradient poorly.", "The remaining notes are on the crystal's structure and ground state.", "An estimate puts this formula's other structure higher. It rests on a stored DFT result in the DFT code's r²SCAN, shifted by a fit to the scale of the DFT code's r²SCAN+rVV10. Only the shift depends on a structure that a learned potential relaxed.", "In r²SCAN+rVV10, a gap as narrow as this crystal's is often half the real one, or less."]}, "run_times": {"this_property": ["r²SCAN+rVV10 single point with electric field gradients (8 atoms, 192 k-points): 13 s on 4 vCPUs (AMD EPYC).", "r²SCAN+rVV10 single point (8 atoms, 192 k-points): 17 s on 4 vCPUs (AMD EPYC).", "Together these used 2.0 vCPU-minutes."]}}